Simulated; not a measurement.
{"formula": "CrFeCoGa", "space_group": "F-43m", "property": "Bader charges", "method": {"name": "r²SCAN, with Bader's analysis of the density", "program": "our DFT code", "known_error": "In our tests on over 100 crystals, our DFT code's and VASP's mean charges of an element differed by 0.01 e in the median, and by about 0.3 e at most, in perchlorates, where our DFT code's match a calculation with all the electrons."}, "notes": ["A Bader charge is not an oxidation state: in a salt it's usually smaller, and in an alloy it also counts how the atoms share the space.", "Our own script averages the atoms' charges, and gives any maximum of the density on a bond between two like atoms of a non-metal or metalloid to those atoms.", "Electrons between the atoms, as in an electride, count as an atom's unless the density has a maximum there.", "The remaining notes are on the crystal's structure and ground state.", "r²SCAN puts the magnetic metals Cr, Fe and Co too low in energy beside many of their compounds, so one that has been made can seem unstable, most of all where that element is among its competing phases.", "r²SCAN can give a metal moments that are too large, or that the real one lacks, and can choose the wrong order."], "structure": {"cell": {"a": 5.773}, "sites": [["Cr", "4a", 0, 0, 0], ["Fe", "4c", 0.25, 0.25, 0.25], ["Co", "4d", 0.75, 0.75, 0.75], ["Ga", "4b", 0.5, 0.5, 0.5]], "relaxed_in": "r²SCAN", "starting_structure": "a calculated one from the Materials Cloud three-dimensional crystals database, as copied in the data set Massive Atomic Diversity"}, "values": {"mean_charges_e": {"Cr": 0.64, "Fe": -0.29, "Co": -0.36, "Ga": 0.02}, "mean_basin_volumes_Å3": {"Cr": 10.5, "Fe": 12.7, "Co": 12.4, "Ga": 12.5}}, "ground_state": {"method": "r²SCAN", "program": "our DFT code", "energy_above_hull_meV_per_atom": 182, "magnetic_order": "ferrimagnetic"}, "run_times": {"this_property": ["Our DFT code, r²SCAN single point with Bader charges (4 atoms, 16×16×16 k-mesh, spin-polarised): 42 s on 4 vCPUs (AMD EPYC)."]}}